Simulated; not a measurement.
{"property": "adsorption energy", "adsorbate": "Hf(OEt)4", "adsorbate_name": "tetraethoxohafnium", "adsorbate_formula": "C8H20HfO4", "surface": "α-cristobalite SiO₂(101) with 4.9 single silanols per nm²", "series": ["Adsorption of compounds of Hf on α-cristobalite SiO₂(101) with 4.9 single silanols per nm², changing the ligands", "Adsorption of the compounds M(OEt)4 on α-cristobalite SiO₂(101) with 4.9 single silanols per nm², changing the central atom M", "Adsorption of Hf(OEt)4 on hydroxylated crystalline oxides, changing the oxide", "Adsorption of Hf(OEt)4 on the metals, nitrides and oxides that meet in selective deposition, changing the surface"], "definition": "The energy of the slab with one adsorbate, less those of the relaxed clean slab and the free adsorbate, so that a negative one means binding. It has no zero-point, thermal or spin–orbit term.", "method": "Plane-wave PAW DFT, with a dipole correction and Gaussian smearing of 0.01 eV, extrapolated to none. r²SCAN+rVV10 relaxed the slabs at a cutoff of 570 eV with the Γ point. rev-vdW-DF2, RPBE-D3, HSE06-D3 and ωB97M-V are self-consistent single points on those structures, at 510 eV (570 for ωB97M-V). D3 is the dftd3 library's, with zero damping for RPBE and Becke–Johnson damping for HSE06. The free adsorbate is in a box, at Γ, relaxed from a conformer that the learned potential OrbMol chose. The DFT code's cutoffs are the middle of a smooth edge, and its single points have its search for lower electronic states. The slab's runs have no spin, and that with the adsorbate was tested for a magnetic state.", "slab": "The slab was cut from the bulk crystal, with two sheets of tetrahedra. Its lowest layers are held at the bulk's places, and their cut bonds are capped with H. Its top was annealed with the learned potential PET-MAD-S 1.6, and r²SCAN+rVV10 then chose among several forms. Its cell has 64 O, 32 Si and 16 H, and one adsorbate on one side, which is 0.61 per nm².", "search": "The learned potential PET-MAD with D3 and another learned potential proposed poses from 240 starts and 48 further moves. DFT took a few steps in 11 trials, and went on to relax 6. The search was for the whole molecule, and didn't look for its reactions, whose products may lie much lower. One of DFT's starts was a structure from a separate study on the same slab. Starts were put in contact, so a barrier may lie between the gas and a structure here.", "known_errors": "Against 14 measured energies of small molecules on hydroxylated silica, r²SCAN+rVV10 failed our check. It missed them by 0.51 eV on average (95% of their mean), mostly binding too strongly, and changes between like cases by 0.30 eV (326%). The other methods' errors in the energies were 83% in rev-vdW-DF2, 78% in RPBE-D3, 101% in HSE06-D3 and 93% in ωB97M-V. All but one of those cases set a powder against the best site of a small patch of glass, which has deep hollows and strained Si. They leave out additions across a Si–O bond, by a rule made after the first results. On quartz, the one crystal, r²SCAN+rVV10's error was 5%. None of those adsorbates had Hf. In 76 adsorptions of molecules on silicon and, less often, its oxide and nitride, mostly weak ones, the mean differences from our values corrected to CCSD(T) were 8% (0.05 eV) for r²SCAN+rVV10, 10% for rev-vdW-DF2, 12% for ωB97M-V, 15% for RPBE-D3 and 17% for HSE06-D3. In 70 random cases, two searches that were at least as thorough as this one differed by over 0.05 eV in five (by up to 1.2 eV, or about 50%), and in a sixth only one of them found a minimum with the molecule whole. So a lower structure is missed in a few per cent or more. In 25 cases, 1.3 to 2 times the area moved the energy by 0.02 eV on average (1%), and 0.19 at most. In 27 cases on nine crystalline faces, a slab half as thick again moved it by 0.01 eV on average (1%) and 0.08 at most, but on rutile TiO₂(110) the thickness moved it by up to 0.3 eV (12%).", "notes": ["The energies count from a single molecule, but its vapour can be largely dimers or larger clusters, from which it would bind less strongly."], "adsorption_energy_eV": {"r²SCAN+rVV10": -1.75, "rev-vdW-DF2": -1.42, "RPBE-D3": -1.19, "HSE06-D3": -1.61, "ωB97M-V": -1.67}, "agreement": "The 5 functionals agree on the sign. They span 0.56 eV, or 32% of r²SCAN+rVV10's value.", "lower_product_from_another_start": {"about": "So in r²SCAN+rVV10 the whole adsorbate is at best metastable. The barrier to this wasn't calculated and may be high, and other products may lie lower.", "binding": "It has become C8H21HfO4 (with H from the slab, bonded to the surface's O). Within the slab 1 O–H bond opened.", "energy_from_the_same_zero_eV": {"r²SCAN+rVV10": -2.26, "rev-vdW-DF2": -1.92, "RPBE-D3": -1.76, "HSE06-D3": -2.16, "ωB97M-V": -2.3}}, "log10_of_the_desorption_rate_per_s": {"about": "Only an estimate, which takes the binding energy for the barrier. Its prefactor of 1e16 per second is assumed, and could be off by two or three powers of ten. Each 0.1 eV of error in the energy is about another, and r²SCAN+rVV10 mostly binds too strongly, so the true rate is probably higher, and may lie outside the range. A reaction may come first.", "150 °C": {"r²SCAN+rVV10": -5, "range_over_the_functionals": [-5, 2]}, "300 °C": {"r²SCAN+rVV10": 1, "range_over_the_functionals": [1, 6]}}, "in_r²SCAN+rVV10": {"geometry": {"about": "A bond here is a distance within 0.4 Å of the sum of two covalent radii, or 0.3 Å with H.", "binding": "Its Hf is bonded to 1 H and 2 O of the surface. It accepts 3 hydrogen bonds.", "bonds_to_the_surface": {"adsorbate Hf (which had bonds to 4 O) to surface O (which had bonds to 1 H and 1 Si)": {"ang": [2.35, 2.42], "bond_index_ICOBI": [0.26, 0.23]}, "adsorbate Hf (which had bonds to 4 O) to surface H (which had bonds to 1 O)": {"ang": [2.33], "bond_index_ICOBI": [0.02]}}, "hydrogen_bonds_ang": [{"surface O–H···O": 1.55}, {"surface O–H···O": 1.65}, {"surface O–H···O": 1.66}], "height_of_its_lowest_O_over_the_outermost_O_ang": 1.04, "its_most_changed_bonds_free_and_adsorbed_ang": {"Hf–O": [[1.915, 2.172], [1.922, 1.998], [1.922, 1.901], [1.918, 1.917]], "C–O": [[1.398, 1.435], [1.398, 1.425], [1.397, 1.403], [1.397, 1.4]]}, "largest_move_in_the_slab_but_for_H_ang": {"O": 0.47}, "shortest_distance_to_its_periodic_images_ang": 4.19}, "parts_of_the_energy_eV": {"straining_the_slab": 0.82, "straining_the_adsorbate": 1.42, "between_its_periodic_images_without_the_slab": -0.01, "joining_the_two_in_those_shapes": -3.98}, "rVV10's_term_within_the_whole_eV": -0.73, "bader_charges_e": {"net_on_the_adsorbate's_atoms": 0.11, "at_its_closest_bonds_before_and_after": {"surface O (which had bonds to 1 H and 1 Si)": [-1.45, -1.45], "adsorbate Hf (which had bonds to 4 O)": [2.65, 2.69], "surface H (which had bonds to 1 O)": [0.62, 0.64]}}, "dipole_of_the_free_adsorbate_debye": 0.96, "shift_of_the_vacuum_level_on_adsorption_eV": -0.2, "other_relaxed_structures": [{"binding": "Its Hf is bonded to 1 O of the surface. It accepts 2 hydrogen bonds.", "closest_bonds": ["adsorbate Hf (which had bonds to 4 O) to surface O (which had bonds to 1 H and 1 Si), 2.39 Å"], "energy_from_the_same_zero_eV": -1.55}, {"binding": "No atom of it is within bonding distance of the surface. It accepts 2 hydrogen bonds.", "energy_from_the_same_zero_eV": -1.15}], "structure": {"about": "In Å, from the slab's nearest atom, with z along the outward normal.", "cell_ang": [[12.857, 0.0, 0.0], [-2.052, 12.692, 0.0], [0.0, 0.0, 32.0]], "adsorbate": ["Hf 1.03 1.54 1.41", "C 3.12 4.40 1.77", "C 1.90 4.59 0.89", "O 1.01 3.48 0.92", "H 3.74 5.30 1.72", "H 2.82 4.24 2.81", "H 3.72 3.55 1.45", "H 1.35 5.48 1.20", "H 2.22 4.77 -0.15", "C 0.11 -2.67 1.51", "C 0.95 -1.49 1.96", "O 1.14 -0.56 0.88", "H 0.59 -3.20 0.69", "H -0.87 -2.35 1.17", "H -0.02 -3.37 2.33", "H 1.93 -1.83 2.30", "H 0.46 -0.98 2.80", "C 4.57 0.44 2.40", "C 3.58 1.07 3.37", "O 2.38 1.40 2.74", "H 4.13 -0.45 1.94", "H 4.85 1.15 1.62", "H 5.48 0.13 2.92", "H 4.02 1.98 3.81", "H 3.37 0.38 4.20", "C -2.76 2.22 1.71", "C -1.98 1.16 2.46", "O -0.60 1.38 2.40", "H -2.55 3.21 2.12", "H -2.47 2.22 0.65", "H -3.83 2.04 1.77", "H -2.29 1.13 3.51", "H -2.21 0.17 2.04"], "nearest_atoms_of_the_slab": ["H 0.00 0.00 0.00", "H 2.19 -1.40 -0.08", "H -0.36 4.18 0.30", "O 2.72 1.44 -0.21", "O -0.38 0.85 -0.43", "H 3.20 0.61 -0.09", "H -3.38 4.36 -0.16", "O 1.70 3.06 -1.98", "O 2.95 -1.85 -0.54", "O -1.08 4.71 -0.15", "O 0.48 6.46 -1.48", "O 3.00 6.55 -2.19", "O -1.17 -3.16 -1.54", "O 4.28 3.18 -1.52", "O -3.67 2.38 -2.12", "Si 3.01 2.21 -1.66", "O -4.27 4.43 -0.52", "O 1.33 -3.07 -2.34", "H 6.00 -2.31 0.06", "O 4.73 7.53 -0.45", "Si -0.76 5.43 -1.55", "O 0.01 -0.86 -2.30", "Si -0.13 -2.45 -2.55", "O 6.63 -1.60 -0.08", "Si 1.55 7.21 -2.43", "O -2.75 -4.89 -0.19", "O -2.36 0.17 -2.18", "Si 2.83 -2.58 -1.97"]}}, "orbital_levels_from_the_vacuum_eV": {"about": "A thin slab's edges differ from a thick crystal's, and may be those of either face. An empty level within 1.2 eV of the vacuum is left out.", "r²SCAN+rVV10": {"clean_slab_over_the_whole_zone": {"highest_filled": -8.31, "lowest_empty": -1.59}, "free_adsorbate": {"highest_filled": -6.16}, "with_the_adsorbate_on_the_mesh": {"highest_filled": -6.45, "lowest_empty": -1.3, "shares_of_those_on_the_adsorbate": [0.98, 0.12]}}, "HSE06": {"clean_slab_over_the_whole_zone": {"highest_filled": -9.17, "lowest_empty": -1.4}, "free_adsorbate": {"highest_filled": -6.97}, "with_the_adsorbate_on_the_mesh": {"highest_filled": -7.25, "shares_of_those_on_the_adsorbate": [0.98]}}}, "runs_below": "They are those on the slab with its adsorbate, and any that ran out of memory. The references' had like inputs, and are left out with their warnings. The first steps were stopped after six on purpose, which the DFT code can call a failure.", "run_times": ["relaxations with a learned potential, and not DFT (145 atoms): 49 s on one shared H100.", "search for poses with the learned potential PET-MAD-S 1.6.0 and D3 (145 atoms): 2,607 s on 16 vCPUs (AMD EPYC).", "r²SCAN+rVV10 first steps from several poses in the DFT code, 3 runs (145 atoms): 290 to 565 s each on 8 vCPUs (AMD EPYC).", "r²SCAN+rVV10 relaxation, 6 runs (145 atoms): 294 to 761 s each on 8 vCPUs (AMD EPYC, Intel Xeon).", "run in the DFT code that needed more memory, 5 runs: 130 to 571 s each on 8 vCPUs (AMD EPYC, Intel Xeon).", "r²SCAN+rVV10 single point, 4 runs (145 atoms): 106 to 151 s each on 16 vCPUs (AMD EPYC).", "rev-vdW-DF2 and RPBE single points, 2 runs (145 atoms): 85 to 89 s each on 8 vCPUs (AMD EPYC).", "HSE06 single point (145 atoms): 307 s on 8 vCPUs (AMD EPYC).", "ωB97M-V single point (145 atoms): 532 s on 16 vCPUs (AMD EPYC).", "HSE06 single point (145 atoms): 15 s on one H200.", "ωB97M-V single point (145 atoms): 30 s on one H200."]}